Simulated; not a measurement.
{"formula": "Rh2FeGa", "space_group": "Fm-3m", "property": "relaxed structure and formation energy", "method": {"name": "r²SCAN", "program": "dft", "known_error": "On magnetic metals in our tests, it missed measured formation enthalpies by 0.08 eV per atom and volumes by 2% on average. Its competing phases and elements may have used one too. Put on one zero, their energies agreed within 0.13 meV per atom in nine of ten, but about one magnetic run in fifty ended in another state."}, "notes": ["A learned potential took the relaxation's first steps, and DFT finished it. No distortion of lower symmetry was looked for, except any that an order of spins or orbitals brings, so the crystal may be unstable against one.", "The hull is built from a list of measured and predicted phases of these elements, in the same method. Most of those were relaxed by a learned potential and then loosely by DFT, which in a few left the potential's cell as it was.", "In our tests the cohesive energies of 22 transition metals missed by 0.4 eV per atom on average, and a compound carries its elements' errors in proportion.", "The states at the Fermi level are averaged over about 0.1 eV.", "Our list of phases has no other structure of this formula, so none was compared.", "The relaxed crystal is itself among the listed phases, one from the Materials Project.", "r²SCAN puts the magnetic metals Cr, Fe and Co too low in energy beside many of their compounds, so one that has been made can seem unstable, most of all where that element is among its competing phases. In our tests, the formation energies of CoSb, Co₂P, Zr₂Co, HfCo₂, FeGe, FeSi and Cr₃Si lay about 0.1 to 0.2 eV per atom above measured ones, but those of Pt's alloys with Cr or Fe (CrPt₃, FePt, FePt₃ and Fe₃Pt) lay about as far below.", "r²SCAN can give a metal moments that are too large, or that the real one lacks, and can choose the wrong order."], "values": {"formation_energy_eV_per_atom": -0.548, "energy_above_hull_meV_per_atom": 0, "cohesive_energy_eV_per_atom": 5.14, "band_gap_eV": 0.0, "states_at_fermi_level_per_eV_per_atom": 0.98, "unenhanced_sommerfeld_coefficient_mJ_per_K2_per_mol_of_atoms": 2.31, "density_g_per_cm3": 10.25, "volume_Å3_per_atom": 13.41, "magnetic_order": "ferromagnetic", "kind_of_order_is_decided_in_this_method": true, "net_moment_μB_per_formula_unit": 4.49, "dimensions_of_bonding": 3, "is_polar": false, "nearest_neighbours_Å": {"Rh–Fe": 2.59, "Rh–Ga": 2.59}, "neighbours": {"Rh": "4 Fe at 2.59 Å, 4 Ga at 2.59 Å and 6 Rh at 2.99 Å", "Fe": "8 Rh at 2.59 Å and 6 Ga at 2.99 Å", "Ga": "8 Rh at 2.59 Å and 6 Fe at 2.99 Å"}, "lowest_mixture_of_other_formulas": [{"formula": "FeRh3Ga2", "space_group": "P-3m1", "share_of_atoms": 0.6, "formation_energy_eV_per_atom": -0.61, "structure_is_by_analogy": true}, {"formula": "Fe3Rh4Ga", "space_group": "P4/mmm", "share_of_atoms": 0.4, "formation_energy_eV_per_atom": -0.391, "structure_is_from": "Alexandria"}], "energy_above_that_mixture_meV_per_atom": -26}, "structure": {"cell": {"a": 5.987}, "sites": [["Rh", "8c", 0.25, 0.25, 0.25], ["Fe", "4a", 0, 0, 0], ["Ga", "4b", 0.5, 0.5, 0.5]], "relaxed_in": "r²SCAN", "before_relaxation": {"source": "a calculated one from the Open Quantum Materials Database", "space_group": "Fm-3m", "cell": {"a": 6.034}, "sites": [["Rh", "8c", 0.25, 0.25, 0.25], ["Fe", "4a", 0, 0, 0], ["Ga", "4b", 0.5, 0.5, 0.5]]}}, "notes_on_the_results": {"notes": ["The formation energy is relative to fcc Rh, ferromagnetic bcc Fe and α-Ga."]}, "run_times": {"relaxation_and_ground_state": ["The learned potential PET-OMat, first guess at the structure, which DFT may not use (4 atoms): 10 s on 4 vCPUs (AMD EPYC).", "r²SCAN single point, 7 runs: from 5 s (4 atoms, 6×6×6 k-mesh, spin-polarised) to 23 s (8 atoms, 810 k-points, spin-polarised) on 4 vCPUs (AMD EPYC), summing to 79 s.", "r²SCAN single point, 3 runs (16 atoms, spin-polarised): from 10 s (256 k-points, light settings) to 13 s (432 k-points) on 16 vCPUs (AMD EPYC), summing to 33 s.", "r²SCAN relaxation (4 atoms, 9×9×9 k-mesh, spin-polarised, 4 steps): 8 s on 4 vCPUs (AMD EPYC).", "r²SCAN relaxation, 2 runs (spin-polarised): 10 s (4 atoms, 16×16×16 k-mesh, 4 steps) and 13 s (16 atoms, 196 k-points, 5 steps) on 16 vCPUs (AMD EPYC).", "r²SCAN single point (4 atoms, 9×9×9 k-mesh, spin-polarised, light settings): 7 s on 4 vCPUs (AMD EPYC).", "r²SCAN single point with band energies, 3 runs (4 atoms, 16×16×16 k-mesh, spin-polarised): from 14 s (bands at 5 k-points) to 17 s (bands at 145 k-points) on 4 vCPUs (AMD EPYC), summing to 46 s.", "Together these used 25 vCPU-minutes."]}}